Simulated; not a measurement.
{"formula": "Ag3RuCl2F6", "space_group": "C2/m", "property": "effective masses", "method": {"name": "r²SCAN without spin–orbit coupling or phonons, as the bare bands' conductivity masses, averaged over each edge's carriers at 300 K", "program": "The DFT code and BoltzTraP2 26.3.1"}, "notes": ["A carrier's mass is the harmonic mean over directions.", "The distance to the next band is the least at one k-point, among the states within 0.1 eV of the edge.", "The moments are held in their order, which a real crystal may have lost at 300 K. Another order, even of nearly the same energy, can halve or double a heavy mass.", "Values are capped at 50 mₑ. A heavier mass is only rough, and the interpolation's noise can make it far too light.", "The remaining notes are on the crystal's structure and ground state.", "r²SCAN can choose the wrong magnetic order, or give one to a crystal that really has none."], "caution": "Some of these results are doubtful; see the notes after them.", "structure": {"cell": {"a": 13.196, "b": 6.807, "c": 4.591, "beta": 90.65}, "sites": [["Ag", "2a", 0, 0, 0], ["Ag", "4f", 0.25, 0.25, 0.5], ["Ru", "2d", 0, 0.5, 0.5], ["Cl", "4i", 0.1834, 0, 0.1598], ["F", "4i", 0.3836, 0, 0.7328], ["F", "8j", 0.0626, 0.3013, 0.7239]], "relaxed_in": "r²SCAN", "starting_structure": "a calculated one from the Alexandria database"}, "values": {"electron_mass_mₑ": 11, "electron_masses_by_direction_mₑ": {"at 16° from [101]": 5.2, "along b": 12, "at 34° from c": "over 50"}, "electron_density_of_states_mass_mₑ": 16, "effective_density_of_conduction_states_at_300_K_per_cm3": 1.6e+21, "distance_to_the_next_conduction_band_of_its_spin_eV": 0.0, "hole_mass_mₑ": 2.1, "hole_masses_by_direction_mₑ": {"at 10° from [101]": 1.3, "along b": 2.1, "at 28° from c": 4.7}, "hole_density_of_states_mass_mₑ": 3.0, "effective_density_of_valence_states_at_300_K_per_cm3": 1.3e+20, "distance_to_the_next_valence_band_of_its_spin_eV": 0.0}, "ground_state": {"method": "r²SCAN", "program": "dft", "energy_above_hull_meV_per_atom": 0, "magnetic_order": "antiferromagnetic"}, "notes_on_the_results": {"notes": ["Electrons: 5.23 mₑ at 16° from [101], 11.7 along b and 210 at 34° from c, with a harmonic mean of 10.7. Their density-of-states mass, with all bands and valleys, is 16.2 mₑ. At the edge's own wavevector, the next band of its spin lies 0.11 eV higher. Among the states within 0.1 eV of the edge, that vertical distance falls to zero.", "The gap of these bands, 0.43 eV, is well under HSE06's, 0.97, so their edges may be other states than the real ones, or have other shapes.", "The magnetic cell is twice as large as the crystal's primitive cell. That folds the bands, so the next band can be the same one, brought from another wavevector.", "The remaining notes are on the crystal's structure and ground state.", "Without a U, the gap in r²SCAN of a compound with moments on an open d shell can be several times too narrow.", "The ground state leaves out spin–orbit coupling, which is strong on Ru, and can change or remove the moments, and with them the order and any gap."], "on_the_method": {"known_error": "We have no test on magnets or on bands as narrow as its electrons', whose masses depend strongly on the functional, and whose real carriers often hop as small polarons."}}, "run_times": {"this_property": ["r²SCAN single point with band energies, 5 runs (24 atoms, 96 k-points, spin-polarised): from 49 s (bands at 44 k-points) to 2.8 min (bands at 320 k-points) on 16 vCPUs (Intel Xeon), summing to 8.6 min.", "BoltzTraP2, band interpolation and Boltzmann transport (24 atoms, 16 bands, 458 irreducible k-points): 7 s on 4 vCPUs (Intel Xeon).", "Together these used 2.3 vCPU-hours."]}}